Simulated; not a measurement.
{"formula": "Pd6AuSb", "space_group": "P-6m2", "property": "Mössbauer parameters", "of": {"nucleus": "197Au"}, "method": {"name": "r²SCAN", "program": "dft", "known_error": "Those of linear gold(I) were 11 to 38% too small, and those of square-planar gold(III) up to 1.9 mm/s off, most of all where the measured one is near zero."}, "notes": ["Spin–orbit coupling is left out, which can move the gradients at and beside Au and Sb. In our tests it moved some heavy elements' by next to nothing, and Bi's in Bi₂Se₃ by over half."], "structure": {"cell": {"a": 5.632, "c": 4.618}, "sites": [["Pd", "3j", 0.5004, 0.4996, 0], ["Pd", "3k", 0.8333, 0.1667, 0.5], ["Au", "1a", 0, 0, 0], ["Sb", "1d", "1/3", "2/3", 0.5]], "relaxed_in": "r²SCAN", "starting_structure": "a calculated one from the Alexandria database"}, "values": {"sites": {"Au": {"isomer_shift_mm_per_s": null, "quadrupole_splitting_mm_per_s": 0.28, "Vzz_1e21_V_per_m2": 2.64, "asymmetry": 0, "Vzz_axis": "along c"}}}, "ground_state": {"method": "r²SCAN", "program": "dft", "energy_above_hull_meV_per_atom": 11, "magnetic_order": "none"}, "notes_on_the_results": {"notes": ["The parameters are for atoms at rest. Velocities are for the γ ray of 77.3 keV. The splitting has the sign of eQVzz, for the ground level's tabulated quadrupole moment Q of +547 mb (Stone, IAEA, INDC(NDS)-0833, 2021).", "At Au the isomer shift comes out as +0.97 mm/s.", "By Löwdin's projections in the DFT code, Au's d orbitals hold 9.73 electrons, and dxy + dx²−y² − (dxz + dyz)/2 − dz² is 0.00, with z along the axis of Vzz. These counts move charge from anions to cations, so they compare only between sites with like neighbours, and to about 0.03 electron. A positive imbalance makes Vzz more positive, but uneven p orbitals, which aren't counted, often outweigh it.", "The isomer shift is against a source in Pt, from the density at the nucleus by a straight line that is fitted to the measured shifts of 12 sites. It misses those by nearly a fifth of their range, so the shift isn't given as a value."]}, "run_times": {"this_property": ["r²SCAN single point with electric field gradients (8 atoms, 4,050 k-points): 83 s on 4 vCPUs (Intel Xeon).", "r²SCAN single point with electric field gradients on a coarser k-mesh as a check (8 atoms, 2,016 k-points): 60 s on 4 vCPUs (Intel Xeon).", "r²SCAN single point (8 atoms, 891 k-points): 30 s on 4 vCPUs (AMD EPYC).", "Together these used 12 vCPU-minutes."]}}